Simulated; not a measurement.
{"formula": "Li2Ti6O13", "space_group": "C2/m", "property": "point defect", "of": {"defect": "interstitial Li"}, "method": {"name": "HSE06 supercell at one k-point, with the atoms held where r²SCAN left them after a search in PBEsol, and corrected for its size", "program": "VASP 6.6.1, with our DFT code for the band gap and the permittivities, and pydefect 0.10.1 for the correction"}, "notes": ["Charges from +1 to −1 were calculated, in a supercell of 63 atoms whose images lie 9.5 Å apart. There, at one mean-value k-point, away from Γ, VASP relaxed six defect structures with PBEsol, and then, with r²SCAN, the best at each charge that the defect held. A relaxation stops, often at its first step in the second functional, once it is predicted to gain under 4 meV more in the first or 8 meV in the second, and that gain is counted. One that runs out of steps may have up to 50 meV left. The size correction (after Kumagai and Oba) uses a static permittivity of 15 to 43 by axis.", "Only its likeliest places were calculated, so a lower one may have been missed. Only the nearest neighbours are listed, so longer bonds may be left out.", "In such a compound of Ti, HSE06's gap may be too wide as well as too narrow, and the levels' depths err with it.", "The remaining notes are on the crystal's structure and ground state.", "In a wide-gap oxide of Ti, V, Nb, Ta, Mo or W, the gap in r²SCAN is typically 0 to 15% below the measured edge of absorption, by our tests."], "caution": "Some of these results are doubtful; see the notes after them.", "values": {"host_band_gap_eV": 4.63, "stable_charges": null, "transition_levels": [{"charges": "+1/0", "above_valence_band_eV": null, "below_conduction_band_eV": null}]}, "structure": {"cell": {"a": 15.377, "b": 3.743, "c": 9.163, "beta": 99.5}, "sites": [["Li", "4i", 0.049, 0, 0.7527], ["Ti", "4i", 0.115, 0, 0.0939], ["Ti", "4i", 0.167, 0, 0.4354], ["Ti", "4i", 0.2295, 0, 0.7711], ["O", "2a", 0, 0, 0], ["O", "4i", 0.0736, 0, 0.2879], ["O", "4i", 0.1292, 0, 0.6129], ["O", "4i", 0.1584, 0, 0.9049], ["O", "4i", 0.2389, 0, 0.2432], ["O", "4i", 0.2958, 0, 0.5725], ["O", "4i", 0.3531, 0, 0.8878]], "relaxed_in": "r²SCAN", "starting_structure": "a measured one from the Crystallography Open Database"}, "ground_state": {"method": "r²SCAN", "program": "our DFT code", "energy_above_hull_meV_per_atom": 27, "magnetic_order": "none"}, "notes_on_the_results": {"notes": ["VASP then ran HSE06 on two of the defect's structures and on the perfect cell, with the atoms held. Those are the states that were stable in r²SCAN or might become so, and the hybrid hasn't tested any other charge. The valence-band top is the perfect cell's highest level, moved by r²SCAN's step from its k-point to the true top, and the gap of 4.6 eV is HSE06's by our DFT code.", "The study in r²SCAN has these doubts. An electron traps itself beside it by 0.51 eV, and in the perfect crystal by 0.43 eV, so the defect hardly binds it, and the energy and levels at a charge of 0 aren't counted. The hybrid ran only on its structures, so a level beside a charge of 0 isn't settled here either.", "As the Fermi level rises through the gap, the defect's charge seems to go from +1 to 0. (+1/0) isn't settled, and came out 4.16 eV above the valence-band top and 0.47 eV below the conduction-band bottom. No negative state was found to be stable in the gap (but no starting structure put a second electron into the first one's distortion).", "Counting from the valence-band top, the study from r²SCAN's energies, in the same gap, has (+1/0) at 4.12 eV. That study's energy at a charge of 0 isn't plain r²SCAN's, whose self-interaction tends to spread a carrier. The trapped electron's energy is taken from its orbital, as calculated in the same structure without that carrier. Not all of that study's levels are settled.", "At a charge of +1, it has 4 O at 1.85 to 2.08 Å. At a charge of 0, with one unpaired electron and 67% of the atoms' spin on two Ti, it has 4 O at 1.85 to 2.08 Å.", "At a charge of 0 a carrier has a wide orbital, which in so small a cell gains up to 0.17 eV too much by exchange with itself, so it may be bound that much less. With self-interaction taken out, the study in r²SCAN traps an electron 0.51 eV from the conduction-band bottom, at a charge of 0. Methods can differ by half an eV or more on such a carrier, even on one structure."], "on_the_method": {"known_error": "This sort of defect wasn't checked systematically, but donors' levels deeper than 0.1 eV were 0.3 eV from measured ones on average, and anion vacancies' 0.5 eV."}}, "run_times": {"this_property": ["Our DFT code, r²SCAN single point (21 atoms, 36 k-points): 12 s on 4 vCPUs (Intel Xeon).", "Our DFT code, HSE06 single point with band energies (21 atoms, 25 k-points, bands at 5 k-points): 92 s on 16 vCPUs (Intel Xeon).", "Our DFT code, r²SCAN single point with band energies (21 atoms, 80 k-points, bands at 4 k-points): 22 s on 4 vCPUs (Intel Xeon).", "Our DFT code, r²SCAN DFPT Γ-point phonons, permittivity and Born charges with their ground state (21 atoms, 36 k-points, further k-points of its own for the field's response): 48 s on 16 vCPUs (AMD EPYC).", "pydefect, finite-size charge corrections, 14 runs: 2 to 4 s each on 4 vCPUs, summing to 37 s.", "Its runs, timed or not, include those on the perfect crystal, and the semilocal search for the defect's structures."]}}